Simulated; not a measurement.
{"formula": "KBiHgF6", "space_group": "P-31c", "property": "effective masses", "method": {"name": "r²SCAN without spin–orbit coupling or phonons, as the bare bands' conductivity masses, averaged over each edge's carriers at 300 K", "program": "The DFT code and BoltzTraP2 26.3.1"}, "notes": ["A carrier's mass is the harmonic mean over directions.", "The distance to the next band is the least at one k-point, among the states within 0.1 eV of the edge.", "Spin–orbit coupling on its heavy atoms can change the masses markedly.", "Coordinates of k are in the reciprocal axes of the conventional cell."], "caution": "Some of these results are doubtful; see the notes after them.", "values": {"electron_mass_mₑ": 6.2, "electron_masses_by_direction_mₑ": {"in the ab plane": 11, "along c": 3.4}, "electron_density_of_states_mass_mₑ": 13, "effective_density_of_conduction_states_at_300_K_per_cm3": 1.1e+21, "conduction_bottom_at": "near k = (0.28, −0.14, 0.02)", "distance_to_the_next_conduction_band_eV": 0.0, "hole_mass_mₑ": 8.9, "hole_masses_by_direction_mₑ": {"in the ab plane": 6.4, "along c": 44}, "hole_density_of_states_mass_mₑ": 19, "effective_density_of_valence_states_at_300_K_per_cm3": 2.2e+21, "valence_top_at": "M", "distance_to_the_next_valence_band_eV": 0.0}, "structure": {"cell": {"a": 6.255, "c": 10.139}, "sites": [["K", "2b", 0, 0, 0], ["Bi", "2c", "1/3", "2/3", 0.25], ["Hg", "2d", "2/3", "1/3", 0.25], ["F", "12i", 0.0057, 0.3666, 0.1385]], "relaxed_in": "r²SCAN", "starting_structure": "a calculated one from the Alexandria database"}, "ground_state": {"method": "r²SCAN", "program": "dft", "energy_above_hull_meV_per_atom": 91, "magnetic_order": "none"}, "notes_on_the_results": {"notes": ["With spin–orbit coupling the valence top is at K, so the holes' masses may differ from these.", "The remaining notes are on the crystal's structure and ground state.", "Spin–orbit coupling narrows the gap in r²SCAN little, if at all. In our tests on such compounds of Pb, Bi or Po, that gap was typically 20 to 30% narrower than HSE06's, which may itself be too wide."], "on_the_method": {"known_error": "We have no test on bands as narrow as its electrons' and holes', whose masses depend strongly on the functional, and whose real carriers often hop as small polarons."}}, "run_times": {"this_property": ["r²SCAN single point with band energies, 2 runs (18 atoms, 48 k-points): 10 s (bands at 1 k-point) and 19 s (bands at 28 k-points) on 4 vCPUs (Intel Xeon).", "r²SCAN single point with band energies, 5 runs (18 atoms, 48 k-points): from 12 s (bands at 180 k-points) to 94 s (bands at 320 k-points) on 16 vCPUs (Intel Xeon), summing to 3.2 min.", "BoltzTraP2, band interpolation and Boltzmann transport (18 atoms, 4 bands, 413 irreducible k-points): 12 s on 4 vCPUs (AMD EPYC).", "Together these used 55 vCPU-minutes."]}}